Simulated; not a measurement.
{"material": "amorphous SiO₂/largely crystalline HfO₂ with an oxide layer of 75% W and 25% Ge", "family": "dipole layers between amorphous silica and largely crystalline hafnia", "design": {"dopant": "W", "codopant": "Ge", "share": 25}, "added_cations_1e14_per_cm2": {"Ge": 1.81, "W": 5.44}, "method": "Learned potentials made this structure. NEP89 quenched the two films, and PET-MAD relaxed them, and then, with every mass set to 25 u, melted the middle of the stack at 5000 K, held it at 3200 K for 4.5 ps, cooled it to 1400 K in 9 ps and then to 100 K, and relaxed it. r²SCAN at 500 eV (PAW, Γ point, dipole correction) then relaxed it for up to 12 steps, towards 0.12 eV/Å. Atoms tagged 0 stayed where the potentials put them, and those tagged 2 moved as one body. The undoped stacks' and crystalline oxides' values were calculated beforehand in the DFT code, with the same PAW files. A threshold shift is the vacuum step of a blank, which is the same stack with a layer of HfO₂, less this stack's.", "check_against_measurements": "This method missed its check: for six elements, differences between mean shifts were 0.32 V off, where 0.25 was allowed and predicting no change gives 0.44. That supports a large change's direction, and not its size. The other quantities are unchecked. No measured shift was compared for Ge. No measured shift was compared for W.", "limits": "There is no silicon channel, gate metal or fixed charge, and the layer was put at the interface by hand. The potentials have no explicit long-range electrostatics. PET-MAD's energies favour large dipoles more than r²SCAN's do, so it probably exaggerates differences between layers. The slab's free faces can set its gap. The melt's height is fixed by an assumed volume for each oxide, which the added thickness mostly repeats.", "note": "This is one small glass. Its step scatters from glass to glass by 0.6 to 1.2 V, depending on the layer, so only the mean of many is a prediction. A state's shares are as the DFT code divides it among the atoms, and another division would give other shares.", "zero_of_the_shifts": "The blank only adds HfO₂ to HfO₂, which should shift nothing, yet its vacuum step lies 0.26 ± 0.05 V from that of the stack with no layer, for an unknown cause. So the zero of these shifts is unsure by about that much, and those from the blank were mostly more negative than the measured ones.", "threshold_shift_of_all_cells_V": {"mean": -0.291, "standard_error": 0.09, "cells": 120, "mean_from_the_stack_with_no_layer": -0.028}, "r2SCAN": {"vacuum_step_hafnia_less_silica_eV": -0.125, "slab_gap_eV": 2.313, "highest_filled_state_shares": {"Si": 0.0, "O": 0.95, "Hf": 0.03, "Ge": 0.01, "W": 0.0}, "lowest_empty_state_shares": {"Si": 0.03, "O": 0.4, "Hf": 0.0, "Ge": 0.01, "W": 0.56}, "threshold_shift_V": -1.403, "largest_force_left_eV_per_angstrom": 0.301, "dopants": {"Ge": {"effective_coordination_number": 4.78, "oxygen_bond_angstrom": 1.812, "share_of_its_oxygens_on_Si": 0.3, "share_of_its_oxygens_on_Hf": 0.2}, "W": {"effective_coordination_number": 4.39, "oxygen_bond_angstrom": 1.83, "share_of_its_oxygens_on_Si": 0.27, "share_of_its_oxygens_on_Hf": 0.31}}, "Si_O_Si_bridges": 43, "oxygens_on_one_Si": 10, "O_O_bonds": 0}, "structure_from_the_learned_potentials": {"cell_angstrom": [10.5, 10.5, 30.0], "elements": "Si O O O O O O O O O Si O Si O O Si Si Si O O O O Si O O O O O Si O O Si O O O Si Si O O O O O O O O Si O Si O O Si Si Si O Si Si Si Si O O Si O O Si O O O Si O O Si O O O Hf Hf Hf O O Hf Hf O O O O Hf O O O Hf O O Hf O O O Hf O O Hf Hf Hf O Hf O O O O Hf O Hf O O O Hf Hf O O O O Hf O Hf O Hf O O O O Hf O O O O O O O Hf O O O O Hf Hf O O O Ge W Ge O O O W W O O O O O W O O O W O O W O O O O O O", "tags": "101111111000101100001001001001001111110001001000101111111000110011000111211211111111222211121212121221211221222221112122212122121222112111211222111111111111111111111111111111", "positions_angstrom": [[6.727, 4.294, 11.182], [1.604, 3.578, 8.432], [9.075, 1.727, 9.166], [10.472, 3.342, 10.609], [7.36, 5.599, 11.847], [8.074, 9.823, 9.774], [6.725, 0.233, 11.985], [5.75, 4.711, 9.992], [5.505, 9.236, 10.259], [5.848, 6.997, 8.795], [1.526, 3.075, 6.899], [8.261, 9.441, 5.168], [9.207, 2.368, 10.615], [1.726, 1.472, 6.834], [9.692, 6.764, 11.925], [7.606, 4.73, 16.43], [8.939, 3.014, 5.814], [4.393, 4.19, 6.841], [9.164, 0.213, 7.291], [5.529, 4.785, 5.783], [3.708, 1.437, 12.735], [5.599, 0.946, 5.996], [9.341, 0.075, 5.673], [0.385, 10.122, 10.007], [7.541, 5.536, 7.352], [2.897, 3.779, 6.235], [2.515, 2.787, 10.714], [0.413, 10.182, 5.411], [8.28, 0.438, 8.611], [0.091, 7.549, 14.364], [4.138, 5.215, 8.074], [7.196, 8.347, 5.8], [1.565, 5.284, 10.431], [7.468, 8.196, 11.693], [4.874, 1.173, 10.447], [0.1, 0.031, 11.563], [1.593, 9.329, 9.263], [5.717, 3.381, 12.112], [1.435, 9.415, 7.651], [3.192, 10.084, 5.763], [8.231, 4.339, 5.111], [9.396, 1.127, 11.645], [5.116, 2.912, 7.537], [6.744, 0.899, 8.326], [8.319, 6.742, 9.623], [7.1, 5.345, 5.793], [7.702, 2.66, 6.838], [7.386, 6.855, 8.296], [2.932, 9.968, 9.935], [7.171, 6.848, 5.112], [1.411, 3.761, 10.007], [4.827, 5.888, 9.356], [2.319, 2.066, 12.142], [7.863, 3.204, 10.891], [4.477, 10.307, 9.602], [8.241, 6.835, 11.261], [6.955, 9.494, 10.912], [1.708, 10.411, 6.395], [7.702, 8.119, 7.329], [9.097, 1.572, 5.022], [2.181, 6.736, 10.692], [3.904, 0.608, 19.412], [4.488, 10.1, 7.992], [6.295, 1.896, 7.135], [1.567, 7.752, 9.593], [1.37, 0.805, 12.16], [5.653, 8.899, 5.818], [4.717, 10.113, 6.383], [10.487, 3.394, 6.325], [1.731, 7.28, 12.161], [0.248, 7.675, 12.786], [3.79, 6.55, 10.414], [4.769, 5.998, 24.978], [1.341, 5.992, 21.342], [5.363, 6.115, 19.194], [6.208, 9.501, 23.451], [10.368, 2.669, 19.72], [3.746, 2.462, 21.222], [9.03, 9.631, 20.765], [7.819, 0.818, 20.853], [2.66, 7.61, 20.817], [6.364, 0.708, 19.441], [6.469, 2.474, 21.324], [6.485, 6.166, 21.137], [2.327, 6.0, 24.926], [0.957, 2.5, 23.446], [10.02, 9.5, 24.977], [5.093, 0.751, 23.16], [8.847, 7.782, 16.16], [5.126, 2.353, 19.703], [9.164, 7.782, 19.027], [10.342, 7.75, 23.163], [5.1, 9.526, 19.83], [5.094, 7.749, 23.164], [1.224, 9.439, 21.234], [10.343, 4.251, 23.162], [0.12, 9.35, 19.448], [2.327, 2.5, 24.919], [0.763, 9.811, 17.421], [8.874, 4.248, 24.555], [6.211, 2.5, 23.456], [7.755, 4.329, 20.818], [10.02, 5.999, 24.977], [7.943, 7.779, 20.83], [1.092, 4.31, 19.443], [5.093, 4.249, 23.163], [2.369, 0.748, 22.964], [6.769, 1.156, 16.308], [0.958, 6.001, 23.451], [2.327, 9.504, 24.924], [3.621, 4.248, 24.552], [7.578, 2.503, 24.933], [7.621, 4.245, 22.97], [0.964, 0.795, 19.484], [2.535, 4.203, 20.866], [10.391, 5.98, 19.291], [7.621, 0.755, 22.971], [1.204, 2.506, 21.329], [7.62, 7.75, 22.97], [4.768, 9.499, 24.975], [3.621, 0.748, 24.549], [0.083, 6.097, 17.307], [6.208, 5.999, 23.453], [3.81, 5.755, 20.537], [3.622, 7.748, 24.553], [7.578, 9.503, 24.924], [6.504, 9.462, 21.339], [2.371, 4.251, 22.965], [1.242, 7.672, 19.383], [8.872, 7.749, 24.554], [10.022, 2.498, 24.975], [10.342, 0.749, 23.159], [4.204, 5.318, 17.49], [8.962, 2.542, 21.182], [4.769, 2.497, 24.978], [1.36, 1.518, 15.203], [3.721, 9.425, 21.26], [2.518, 0.726, 20.884], [7.578, 6.001, 24.926], [0.043, 2.338, 17.602], [6.125, 4.217, 19.528], [2.37, 7.749, 22.969], [0.958, 9.5, 23.45], [8.874, 0.749, 24.554], [9.84, 3.045, 14.483], [8.824, 1.322, 19.02], [3.373, 3.406, 19.03], [10.05, 6.433, 15.668], [1.117, 1.026, 16.946], [5.713, 2.509, 15.745], [5.87, 1.653, 14.03], [7.128, 5.911, 17.502], [2.731, 1.516, 17.387], [7.618, 8.168, 17.391], [0.961, 3.463, 14.731], [9.485, 0.79, 15.998], [8.087, 9.894, 17.683], [1.851, 3.848, 16.492], [9.031, 6.09, 20.979], [8.139, 3.246, 17.065], [5.47, 1.588, 12.294], [6.621, 7.901, 19.181], [6.144, 8.413, 16.559], [4.022, 3.017, 15.46], [3.515, 3.69, 17.206], [1.858, 3.27, 13.126], [9.089, 4.28, 19.295], [8.366, 1.389, 17.177], [10.358, 9.218, 12.428], [8.68, 5.338, 15.395], [0.769, 5.236, 14.794], [6.439, 4.088, 15.473], [5.172, 2.67, 17.534], [4.11, 7.841, 19.272]]}, "structure_after_r2SCAN": {"cell_angstrom": [10.5, 10.5, 30.0], "elements": "Si O O O O O O O O O Si O Si O O Si Si Si O O O O Si O O O O O Si O O Si O O O Si Si O O O O O O O O Si O Si O O Si Si Si O Si Si Si Si O O Si O O Si O O O Si O O Si O O O Hf Hf Hf O O Hf Hf O O O O Hf O O O Hf O O Hf O O O Hf O O Hf Hf Hf O Hf O O O O Hf O Hf O O O Hf Hf O O O O Hf O Hf O Hf O O O O Hf O O O O O O O Hf O O O O Hf Hf O O O Ge W Ge O O O W W O O O O O W O O O W O O W O O O O O O", "tags": "101111111000101100001001001001001111110001001000101111111000110011000111211211111111222211121212121221211221222221112122212122121222112111211222111111111111111111111111111111", "positions_angstrom": [[6.761, 4.225, 11.161], [1.604, 3.578, 8.432], [9.082, 1.697, 9.209], [10.483, 3.285, 10.639], [7.413, 5.532, 11.807], [8.082, 9.768, 9.712], [6.812, 0.212, 11.901], [5.918, 4.662, 9.868], [5.519, 9.188, 10.249], [5.848, 6.997, 8.795], [1.526, 3.075, 6.899], [8.261, 9.441, 5.168], [9.246, 2.272, 10.688], [1.726, 1.472, 6.834], [9.739, 6.696, 11.886], [7.852, 4.311, 16.68], [8.939, 3.014, 5.814], [4.393, 4.19, 6.841], [9.164, 0.213, 7.291], [5.529, 4.785, 5.783], [3.838, 1.246, 12.668], [5.599, 0.946, 5.996], [9.341, 0.075, 5.673], [0.414, 9.901, 10.069], [7.541, 5.536, 7.352], [2.897, 3.779, 6.235], [2.505, 2.599, 10.656], [0.413, 10.182, 5.411], [8.28, 0.438, 8.611], [0.213, 7.274, 14.365], [4.138, 5.215, 8.074], [7.196, 8.347, 5.8], [1.656, 5.165, 10.481], [7.504, 8.147, 11.656], [4.926, 1.153, 10.371], [0.165, -0.128, 11.616], [1.645, 9.22, 9.257], [5.631, 3.401, 12.016], [1.435, 9.415, 7.651], [3.192, 10.084, 5.763], [8.231, 4.339, 5.111], [9.489, 0.998, 11.657], [5.116, 2.912, 7.537], [6.744, 0.899, 8.326], [8.347, 6.716, 9.596], [7.1, 5.345, 5.793], [7.702, 2.66, 6.838], [7.386, 6.855, 8.296], [2.957, 9.91, 9.929], [7.171, 6.848, 5.112], [1.434, 3.659, 10.027], [4.896, 5.824, 9.353], [2.435, 1.873, 12.099], [7.864, 3.048, 11.027], [4.499, 10.274, 9.602], [8.281, 6.787, 11.239], [6.983, 9.444, 10.872], [1.708, 10.411, 6.395], [7.702, 8.119, 7.329], [9.097, 1.572, 5.022], [2.271, 6.628, 10.684], [4.164, 0.512, 19.387], [4.488, 10.1, 7.992], [6.295, 1.896, 7.135], [1.734, 7.625, 9.515], [1.47, 0.626, 12.171], [5.653, 8.899, 5.818], [4.717, 10.113, 6.383], [10.487, 3.394, 6.325], [1.786, 7.219, 12.116], [0.312, 7.54, 12.805], [3.887, 6.413, 10.473], [4.935, 5.886, 24.928], [1.467, 5.899, 21.274], [5.45, 5.966, 19.24], [6.374, 9.389, 23.401], [10.548, 2.557, 19.611], [3.922, 2.369, 21.18], [9.184, 9.443, 20.855], [8.015, 0.672, 20.809], [2.791, 7.539, 20.783], [6.679, 0.665, 19.22], [6.628, 2.288, 21.269], [6.627, 6.039, 21.131], [2.493, 5.888, 24.876], [1.124, 2.388, 23.396], [10.186, 9.388, 24.928], [5.259, 0.639, 23.11], [8.897, 7.34, 16.074], [5.312, 2.252, 19.648], [9.3, 7.654, 19.004], [10.508, 7.638, 23.113], [5.27, 9.391, 19.74], [5.26, 7.637, 23.114], [1.383, 9.398, 21.203], [10.509, 4.139, 23.112], [0.216, 9.314, 19.446], [2.493, 2.388, 24.869], [0.838, 9.679, 17.419], [9.04, 4.137, 24.505], [6.377, 2.388, 23.406], [7.936, 4.211, 20.772], [10.186, 5.888, 24.927], [8.09, 7.637, 20.783], [1.255, 4.204, 19.417], [5.259, 4.137, 23.113], [2.535, 0.636, 22.914], [6.665, 0.844, 16.224], [1.125, 5.889, 23.402], [2.494, 9.392, 24.874], [3.787, 4.136, 24.502], [7.744, 2.391, 24.884], [7.787, 4.134, 22.921], [1.289, 0.7, 19.354], [2.681, 4.07, 20.829], [10.607, 5.913, 19.322], [7.787, 0.643, 22.921], [1.35, 2.379, 21.258], [7.786, 7.638, 22.92], [4.934, 9.387, 24.925], [3.787, 0.636, 24.499], [0.471, 6.091, 17.346], [6.374, 5.887, 23.403], [3.93, 5.656, 20.55], [3.788, 7.636, 24.503], [7.744, 9.391, 24.874], [6.646, 9.381, 21.237], [2.537, 4.14, 22.915], [1.37, 7.647, 19.39], [9.039, 7.637, 24.504], [10.188, 2.386, 24.925], [10.508, 0.637, 23.11], [4.349, 5.214, 17.494], [9.102, 2.406, 21.036], [4.935, 2.385, 24.928], [1.373, 1.372, 15.242], [3.897, 9.326, 21.184], [2.734, 0.63, 20.838], [7.744, 5.889, 24.876], [0.369, 2.321, 17.584], [6.274, 4.103, 19.543], [2.537, 7.638, 22.919], [1.124, 9.388, 23.4], [9.04, 0.637, 24.504], [9.96, 2.807, 14.148], [9.227, 0.798, 19.007], [3.494, 3.253, 18.983], [10.312, 6.136, 15.739], [1.303, 0.891, 17.035], [5.858, 2.348, 15.728], [6.044, 1.662, 13.909], [7.338, 5.635, 17.595], [2.988, 1.267, 17.268], [7.638, 7.669, 17.286], [1.039, 3.193, 14.645], [9.422, 0.686, 16.196], [7.939, 9.484, 17.583], [2.056, 3.714, 16.414], [9.181, 5.962, 20.968], [8.075, 2.797, 17.417], [5.571, 1.575, 12.216], [6.724, 7.683, 19.134], [6.205, 7.851, 16.388], [4.213, 2.915, 15.41], [3.673, 3.582, 17.168], [2.063, 3.079, 13.11], [9.273, 4.202, 19.238], [8.169, 0.881, 17.345], [10.404, 9.102, 12.539], [9.132, 4.777, 15.834], [0.914, 4.985, 14.758], [6.762, 3.843, 15.552], [5.327, 2.595, 17.519], [4.235, 7.731, 19.247]]}, "run_times": ["melt and quench of 2 cells with the learned potential PET-MAD, 64 runs (174 atoms): 2,269 to 6,109 s each on 4 vCPUs (AMD EPYC, Intel Xeon).", "r²SCAN relaxation, 127 runs (174 atoms): 127 to 1,361 s each on 16 vCPUs (AMD EPYC, Intel Xeon).", "HSE06 single point, 4 runs (174 atoms): 421 to 807 s each on 16 vCPUs (AMD EPYC, Intel Xeon)."]}